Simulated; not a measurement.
{"formula": "SrMo2(PO4)3", "space_group": "P-1", "property": "electronic permittivity and Born charges", "method": {"name": "HSE06 perturbation theory, with the ions held, on the structure from r²SCAN+U (U = 2.7 eV on Mo), in its magnetic order", "program": "dft", "known_error": "In our tests of HSE06 on 15 magnetic insulators, beside four in which it gave no value or didn't finish, the electronic permittivity was typically 6% from the measured one, and no crystal's mean error was much over 10%, except in two compounds of Eu, whose values were 20 and 51% too high, but no tested crystal had a moment on a 4d or 5d metal."}, "notes": ["The indices and the reflectance, at normal incidence, hold well below the gap and above the vibrations, and the polarisability is by Clausius and Mossotti's relation. A single permittivity is a mean over directions, and the single index and the reflectance follow from the mean electronic permittivity. The principal indices are listed lowest first, and the birefringence is their spread.", "Tensors have x along a and y in the plane of a and b, and a Born tensor is that of the atom at its site's listed position, with a row for each direction of the field. An element's sites are numbered in the structure's order.", "The structure's stability wasn't tested in HSE06.", "The remaining notes are on the crystal's structure and ground state.", "The gap in r²SCAN+U may be too narrow, but a U on Mo or W can also open a gap in a crystal that is really a metal.", "r²SCAN+U can choose the wrong magnetic order, or give one to a crystal that really has none.", "With a U, an order of the d orbitals can distort a crystal far more than it really does."], "caution": "Some of these results are doubtful; see the notes after them.", "structure": {"cell": {"a": 8.557, "b": 8.59, "c": 9.138, "alpha": 62.22, "beta": 89.88, "gamma": 60.33}, "sites": [["Sr", "1a", 0, 0, 0], ["Sr", "1f", 0.5, 0, 0.5], ["Mo", "2i", 0.1462, 0.7071, 0.4432], ["Mo", "2i", 0.3534, 0.2961, 0.0561], ["P", "2i", 0.039, 0.5019, 0.252], ["P", "2i", 0.2465, 0.7912, 0.7527], ["P", "2i", 0.459, 0.7875, 0.251], ["O", "2i", 0.0057, 0.3826, 0.4239], ["O", "2i", 0.1025, 0.0036, 0.7353], ["O", "2i", 0.1035, 0.6327, 0.2715], ["O", "2i", 0.1348, 0.3392, 0.9039], ["O", "2i", 0.1861, 0.807, 0.5848], ["O", "2i", 0.2019, 0.326, 0.2376], ["O", "2i", 0.2452, 0.6211, 0.9129], ["O", "2i", 0.2619, 0.8339, 0.2732], ["O", "2i", 0.389, 0.4143, 0.584], ["O", "2i", 0.4383, 0.7635, 0.7595], ["O", "2i", 0.4628, 0.7779, 0.0891], ["O", "2i", 0.4683, 0.9681, 0.2361]], "relaxed_in": "r²SCAN+U (U = 2.7 eV on Mo)", "starting_structure": "a calculated one from the Materials Cloud three-dimensional crystals database, as copied in the data set Massive Atomic Diversity"}, "values": {"electronic_permittivity": 3.15, "refractive_index": 1.77, "principal_refractive_indices": [1.738, 1.769, 1.817], "birefringence": 0.08, "reflectance_below_the_gap": 0.078, "electronic_polarisability_Å3_per_formula_unit": 24.6, "electronic_permittivity_tensor": [[3.12, 0.04, -0.05], [0.04, 3.04, 0.04], [-0.05, 0.04, 3.29]], "born_charges_e": [{"site": "Sr1", "mean": 2.69, "tensor": [[2.23, 0.06, -0.07], [-0.14, 2.37, 0.07], [0.02, 0.01, 3.48]]}, {"site": "Sr2", "mean": 2.62, "tensor": [[2.38, 0.01, 0.03], [0.07, 2.35, -0.02], [-0.02, 0, 3.14]]}, {"site": "Mo1", "mean": 5.24, "tensor": [[5.37, 0.69, -0.2], [-0.02, 5.01, 0.38], [-0.34, 0.33, 5.35]]}, {"site": "Mo2", "mean": 3.62, "tensor": [[3.47, 0.06, -0.04], [-0.09, 3.47, 0.04], [-0.01, 0, 3.92]]}, {"site": "P1", "mean": 4.28, "tensor": [[4.61, -0.16, -0.56], [0.48, 4.13, -0.01], [0.24, 0.65, 4.09]]}, {"site": "P2", "mean": 4.23, "tensor": [[4.18, -0.24, 0.27], [0.69, 4.44, 0.49], [0.52, -0.36, 4.08]]}, {"site": "P3", "mean": 4.23, "tensor": [[4.43, -0.62, 0.03], [0.13, 4.3, -0.37], [-0.81, -0.07, 3.97]]}, {"site": "O1", "mean": -2.12, "tensor": [[-2.93, -0.15, 1.83], [-0.19, -1.02, 0.11], [1.37, -0.04, -2.42]]}, {"site": "O2", "mean": -2.07, "tensor": [[-1.3, 0.73, -0.31], [0.7, -3.09, 0.52], [-0.4, 0.77, -1.82]]}, {"site": "O3", "mean": -2.21, "tensor": [[-2.19, -1.4, -0.47], [-1.19, -2.5, -0.7], [-0.53, -0.93, -1.93]]}, {"site": "O4", "mean": -1.83, "tensor": [[-2.21, 0.06, -1.01], [-0.15, -1.07, 0.02], [-1.11, 0.14, -2.22]]}, {"site": "O5", "mean": -2.18, "tensor": [[-1.51, -0.76, -0.83], [-0.92, -2.5, -1.71], [-0.82, -1.28, -2.53]]}, {"site": "O6", "mean": -1.97, "tensor": [[-1.81, 1.13, 0.41], [0.86, -2.41, -0.34], [0.43, -0.75, -1.68]]}, {"site": "O7", "mean": -1.83, "tensor": [[-1.29, -0.35, 0.5], [-0.55, -1.97, 0.83], [0.62, 0.87, -2.22]]}, {"site": "O8", "mean": -2.25, "tensor": [[-3.6, 0.32, 0.98], [0.44, -1.14, -0.11], [1.27, -0.1, -2.01]]}, {"site": "O9", "mean": -1.99, "tensor": [[-1.44, 0.76, -0.85], [0.76, -2.24, 1.43], [-0.53, 1.08, -2.29]]}, {"site": "O10", "mean": -1.97, "tensor": [[-3.14, -0.07, -0.45], [-0.41, -1.07, -0.18], [-0.82, -0.01, -1.69]]}, {"site": "O11", "mean": -1.86, "tensor": [[-1.47, 0.69, 0.57], [0.4, -1.85, -0.92], [0.45, -1.03, -2.26]]}, {"site": "O12", "mean": -1.99, "tensor": [[-1.48, -0.73, 0.16], [-0.91, -2.83, 0.49], [0.47, 0.74, -1.67]]}]}, "ground_state": {"method": "r²SCAN+U", "program": "dft", "energy_above_hull_meV_per_atom": 0, "magnetic_order": "ferrimagnetic"}, "notes_on_the_results": {"notes": ["Where the gap without exact exchange is narrow or closed, as it is here, HSE06's electronic permittivity can be far off.", "The remaining notes are on the crystal's structure and ground state.", "The crystal's relaxation began in space group R-3c with 36 atoms in the primitive cell, and didn't keep that symmetry.", "Against the structure on which the magnetic orders were first compared, the lowest one's relaxation strains the crystal by up to 1.7% and shifts atoms by up to 0.31 Å."]}, "run_times": {"this_property": ["HSE06 single point (36 atoms, 12 k-points, spin-polarised): 7.3 min on 16 vCPUs (AMD EPYC).", "HSE06 DFPT permittivity and Born charges with their ground state (36 atoms, 12 k-points, spin-polarised): 57 min on 32 vCPUs (AMD EPYC).", "Together these used 33 vCPU-hours."]}}